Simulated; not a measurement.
{"formula": "Rb2MgAt4", "space_group": "I4/mmm", "property": "spin–orbit splittings at the band edges", "method": {"name": "r²SCAN with spin–orbit coupling", "program": "dft", "known_error": "In our tests on 11 semiconductors with no atom heavier than tellurium, r²SCAN's split-off energies were typically 5% under the measured ones (in Carrier and Wei, arXiv:cond-mat/0403409), while its gaps are usually too narrow, and its spin splittings have had only one test against measurement (Sakano et al., arXiv:1205.3005)."}, "notes": ["The bands, and so the gap, were made self-consistent with spin–orbit coupling, with no atom moved.", "The crystal has an inversion, which with time reversal keeps every level twofold, so no band's spins are split.", "Coordinates of k are in the reciprocal axes of the conventional cell.", "The remaining notes are on the crystal's structure and ground state.", "Nearly all the compounds of At from which the hull is built are copies of like elements' compounds, so a missing competing phase is likelier than usual.", "Spin–orbit coupling, left out unless a result names it, is strong in At. In our r²SCAN tests it raised four astatides' formation energies by 0.2 eV per At atom, lowered KAtF₄'s by as much, and narrowed the astatides' gaps by up to 0.9 eV.", "The gap in r²SCAN+rVV10 is typically 20 to 30% too narrow, by our tests.", "With spin–orbit coupling a gap in r²SCAN+rVV10 is usually too narrow, so it needn't be nearer the real one than the gap without."], "caution": "The crystal's structure or ground state is in some doubt; see the notes after the results.", "structure": {"cell": {"a": 5.93, "c": 18.498}, "sites": [["Rb", "4e", 0, 0, 0.362], ["Mg", "2a", 0, 0, 0], ["At", "4c", 0, 0.5, 0], ["At", "4e", 0, 0, 0.1631]], "relaxed_in": "r²SCAN+rVV10", "starting_structure": "a guess, made by putting other elements into another crystal's structure, with its cell estimated from like compounds, by learned potentials and a fit to DFT's volumes"}, "values": {"r²SCAN_gap_without_the_coupling_eV": 2.41, "r²SCAN_gap_with_the_coupling_eV": 1.78, "valence_top_at": "zone-boundary point k = (0.5, 0.5, 0)", "conduction_bottom_at": "Γ", "valence_spin_splitting_meV": 0, "valence_spin_splitting_coefficient_α_eV_Å": 0, "conduction_spin_splitting_meV": 0, "conduction_spin_splitting_coefficient_α_eV_Å": 0}, "ground_state": {"method": "r²SCAN+rVV10", "program": "dft", "energy_above_hull_meV_per_atom": 46, "magnetic_order": "none"}, "notes_on_the_results": {"notes": ["Without the coupling, the valence edge at the zone-boundary point k = (0.5, 0.5, 0) has three levels within 364 meV. With it, the second pair of levels there lies 224 meV lower than the first, and the third 934 meV lower. The closest fit to one threefold level has a split-off energy of 764 meV. That doesn't count as a value, since levels so far apart may be unrelated, and fit by chance.", "Without the coupling, the conduction edge isn't a threefold level that lies clear of the other bands, so it gets no split-off energy.", "The remaining notes are on the crystal's structure and ground state.", "Another structure of this formula, one built by analogy with a form of Rb₂ZnI₄, in space group P2_1/m, lies 42 meV per atom below the crystal."]}, "run_times": {"this_property": ["r²SCAN single point, 2 runs (7 atoms): 4 s (32 k-points) and 9 s (147 k-points) on 4 vCPUs (Intel Xeon).", "r²SCAN single point with band energies, 2 runs (7 atoms, 32 k-points): 9 s (bands at 14 k-points) and 12 s (bands at 40 k-points) on 4 vCPUs (Intel Xeon).", "r²SCAN+SOC single point with band energies (7 atoms, 32 k-points, with a search for the band edges): 2.0 min on 16 vCPUs (Intel Xeon).", "Together these used 35 vCPU-minutes."]}}